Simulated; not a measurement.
{"material": "amorphous SiO₂/largely crystalline HfO₂ with an oxide layer of 75% Bi and 25% La", "family": "dipole layers between amorphous silica and largely crystalline hafnia", "design": {"dopant": "La", "codopant": "Bi", "share": 75}, "added_cations_1e14_per_cm2": {"Bi": 5.44, "La": 1.81}, "method": "Learned potentials made this structure. NEP89 quenched the two films, and PET-MAD relaxed them, and then, with every mass set to 25 u, melted the middle of the stack at 5000 K, held it at 3200 K for 4.5 ps, cooled it to 1400 K in 9 ps and then to 100 K, and relaxed it. r²SCAN at 500 eV (PAW, Γ point, dipole correction) then relaxed it for up to 12 steps, towards 0.12 eV/Å. Atoms tagged 0 stayed where the potentials put them, and those tagged 2 moved as one body. The undoped stacks' and crystalline oxides' values were calculated beforehand in the DFT code, with the same PAW files. A threshold shift is the vacuum step of a blank, which is the same stack with a layer of HfO₂, less this stack's.", "check_against_measurements": "This method missed its check: for six elements, differences between mean shifts were 0.32 V off, where 0.25 was allowed and predicting no change gives 0.44. That supports a large change's direction, and not its size. The other quantities are unchecked. No measured shift was compared for Bi.", "limits": "There is no silicon channel, gate metal or fixed charge, and the layer was put at the interface by hand. The potentials have no explicit long-range electrostatics. PET-MAD's energies favour large dipoles more than r²SCAN's do, so it probably exaggerates differences between layers. The slab's free faces can set its gap. The melt's height is fixed by an assumed volume for each oxide, which the added thickness mostly repeats.", "note": "This is one small glass. Its step scatters from glass to glass by 0.6 to 1.2 V, depending on the layer, so only the mean of many is a prediction. A state's shares are as the DFT code divides it among the atoms, and another division would give other shares.", "zero_of_the_shifts": "The blank only adds HfO₂ to HfO₂, which should shift nothing, yet its vacuum step lies 0.26 ± 0.05 V from that of the stack with no layer, for an unknown cause. So the zero of these shifts is unsure by about that much, and those from the blank were mostly more negative than the measured ones.", "threshold_shift_of_all_cells_V": {"mean": -0.705, "standard_error": 0.06, "cells": 126, "mean_from_the_stack_with_no_layer": -0.448}, "r2SCAN": {"vacuum_step_hafnia_less_silica_eV": -1.099, "slab_gap_eV": 3.107, "highest_filled_state_shares": {"Si": 0.02, "O": 0.89, "Hf": 0.01, "Bi": 0.05, "La": 0.03}, "lowest_empty_state_shares": {"Si": 0.01, "O": 0.39, "Hf": 0.03, "Bi": 0.56, "La": 0.01}, "threshold_shift_V": -0.374, "largest_force_left_eV_per_angstrom": 0.369, "dopants": {"Bi": {"effective_coordination_number": 3.48, "oxygen_bond_angstrom": 2.148, "share_of_its_oxygens_on_Si": 0.26, "share_of_its_oxygens_on_Hf": 0.63}, "La": {"effective_coordination_number": 5.96, "oxygen_bond_angstrom": 2.44, "share_of_its_oxygens_on_Si": 0.27, "share_of_its_oxygens_on_Hf": 0.55}}, "Si_O_Si_bridges": 44, "oxygens_on_one_Si": 8, "O_O_bonds": 0}, "structure_from_the_learned_potentials": {"cell_angstrom": [10.5, 10.5, 30.0], "elements": "Si Si O O O O O Si O O Si O O O Si O O O Si O O Si Si O O O O Si O O O O Si O Si O Si O Si O O O O O Si O Si Si Si O O Si Si O O O O O O Si O O O O O Si O Si Si O Si O O O O Hf O Hf Hf Hf O O O O O O Hf Hf Hf O O O Hf Hf Hf O O O O O Hf O O O O Hf Hf O O Hf O Hf O O O Hf Hf O O O Hf Hf O O Hf O Hf Hf O Hf O Hf O O O O O O O O O O O O O Bi O O O O O O O Bi Bi Bi O Bi La O La Bi O O", "tags": "00011101010000001100100100011011000111101101111110000000010110110001011022212212211211211212211211212222111122221212121212111122212211111111222211111111111111111111", "positions_angstrom": [[7.484, 8.54, 6.374], [7.099, 0.85, 6.362], [1.597, 6.34, 6.031], [5.469, 0.247, 11.998], [5.448, 4.525, 12.364], [9.564, 8.243, 11.358], [4.735, 9.194, 9.04], [10.181, 1.451, 12.834], [6.748, 2.186, 5.496], [10.068, 6.275, 13.137], [2.865, 2.581, 6.499], [6.34, 3.605, 7.606], [8.898, 7.745, 6.42], [1.711, 3.65, 6.062], [1.023, 4.974, 6.673], [5.766, 0.5, 7.262], [9.269, 4.458, 18.81], [0.897, 6.382, 10.744], [5.43, 6.338, 6.137], [4.28, 2.982, 5.858], [10.11, 2.65, 11.706], [6.027, 9.98, 8.512], [9.657, 0.68, 8.192], [2.349, 0.404, 15.931], [5.428, 6.012, 7.752], [2.886, 7.628, 7.988], [1.308, 4.886, 8.275], [5.746, 3.777, 10.964], [3.928, 7.287, 12.314], [9.919, 5.189, 6.481], [6.584, 0.464, 9.617], [3.936, 0.728, 18.874], [6.574, 5.019, 8.389], [10.076, 2.051, 8.987], [5.82, 3.424, 6.065], [1.684, 3.09, 10.264], [6.726, 0.82, 11.168], [3.802, 1.869, 13.168], [2.83, 8.428, 11.979], [6.456, 7.503, 5.707], [3.402, 1.157, 10.534], [9.928, 4.501, 9.877], [7.07, 8.876, 7.922], [1.426, 7.998, 12.661], [0.18, 7.211, 11.964], [6.54, 4.804, 9.979], [0.903, 0.822, 15.367], [3.906, 0.728, 12.027], [9.402, 9.832, 11.008], [3.097, 2.569, 8.098], [2.08, 8.963, 5.902], [1.762, 10.338, 6.732], [2.645, 7.499, 6.383], [8.332, 1.097, 7.382], [2.472, 10.2, 8.176], [7.482, 9.965, 5.562], [10.321, 6.966, 8.432], [2.601, 8.636, 10.386], [4.007, 6.961, 5.694], [0.395, 5.716, 9.362], [3.182, 9.887, 12.589], [2.395, 1.121, 5.978], [9.493, 10.069, 9.39], [4.333, 3.502, 10.219], [0.201, 0.15, 7.062], [9.241, 6.435, 7.31], [7.943, 5.784, 8.002], [0.052, 3.024, 10.203], [3.154, 8.936, 8.91], [0.004, 0.138, 11.868], [3.108, 2.566, 9.723], [5.884, 4.93, 5.409], [5.584, 4.234, 22.574], [5.586, 7.734, 22.567], [8.112, 0.74, 22.768], [0.106, 4.261, 20.427], [8.109, 7.738, 22.765], [4.328, 0.734, 24.151], [5.224, 7.78, 20.512], [9.577, 4.236, 24.163], [2.858, 7.731, 22.758], [4.149, 2.471, 20.746], [1.502, 2.545, 20.898], [0.337, 0.747, 22.57], [1.188, 3.811, 18.622], [1.472, 5.903, 20.728], [4.329, 4.232, 24.157], [7.993, 2.42, 19.203], [2.736, 2.408, 19.241], [5.618, 2.486, 24.531], [6.691, 6.001, 20.871], [0.333, 4.234, 22.58], [9.578, 7.737, 24.152], [7.99, 9.535, 19.188], [7.917, 6.016, 19.214], [3.178, 2.48, 24.586], [1.45, 0.725, 18.982], [1.38, 7.944, 18.92], [0.369, 9.489, 24.514], [6.693, 2.48, 20.927], [1.746, 9.485, 23.047], [0.336, 7.733, 22.57], [2.862, 0.737, 22.761], [3.179, 9.482, 24.572], [9.192, 0.692, 18.833], [0.061, 0.728, 20.436], [10.181, 3.798, 17.006], [9.429, 5.974, 20.737], [8.428, 5.992, 24.585], [9.581, 0.738, 24.155], [5.588, 0.744, 22.572], [1.742, 2.484, 23.06], [3.613, 2.906, 15.779], [5.617, 9.485, 24.519], [4.201, 5.988, 20.425], [6.994, 5.986, 23.056], [2.689, 9.566, 19.304], [8.109, 4.237, 22.777], [6.557, 7.851, 19.027], [3.179, 5.987, 24.583], [5.287, 4.174, 20.434], [6.996, 9.489, 23.055], [9.461, 2.518, 20.609], [4.138, 9.5, 20.759], [0.013, 7.726, 20.426], [9.24, 5.163, 15.895], [4.326, 7.731, 24.146], [1.741, 5.981, 23.059], [8.43, 9.488, 24.583], [5.334, 0.753, 20.459], [0.368, 5.989, 24.531], [6.994, 2.488, 23.062], [7.52, 9.322, 17.098], [1.473, 9.517, 20.942], [6.712, 9.519, 20.891], [6.908, 6.09, 17.234], [3.998, 8.0, 18.666], [9.459, 9.489, 20.678], [4.065, 3.921, 18.664], [8.858, 1.482, 13.715], [8.43, 2.487, 24.591], [5.617, 5.986, 24.523], [0.37, 2.484, 24.534], [2.858, 4.233, 22.774], [8.002, 10.438, 11.592], [5.518, 6.364, 13.281], [9.066, 7.704, 18.92], [6.706, 4.128, 18.994], [1.0, 1.537, 13.835], [8.335, 2.809, 17.202], [4.478, 5.434, 14.842], [10.323, 10.152, 15.428], [6.7, 0.809, 18.972], [5.962, 7.923, 16.984], [2.696, 6.09, 18.857], [2.78, 4.069, 14.301], [6.13, 1.913, 15.798], [4.283, 0.946, 15.132], [8.347, 0.832, 15.839], [0.252, 2.092, 16.227], [5.787, 3.906, 16.706], [0.004, 6.594, 15.188], [6.655, 2.45, 11.243], [1.33, 4.937, 15.695]]}, "structure_after_r2SCAN": {"cell_angstrom": [10.5, 10.5, 30.0], "elements": "Si Si O O O O O Si O O Si O O O Si O O O Si O O Si Si O O O O Si O O O O Si O Si O Si O Si O O O O O Si O Si Si Si O O Si Si O O O O O O Si O O O O O Si O Si Si O Si O O O O Hf O Hf Hf Hf O O O O O O Hf Hf Hf O O O Hf Hf Hf O O O O O Hf O O O O Hf Hf O O Hf O Hf O O O Hf Hf O O O Hf Hf O O Hf O Hf Hf O Hf O Hf O O O O O O O O O O O O O Bi O O O O O O O Bi Bi Bi O Bi La O La Bi O O", "tags": "00011101010000001100100100011011000111101101111110000000010110110001011022212212211211211212211211212222111122221212121212111122212211111111222211111111111111111111", "positions_angstrom": [[7.484, 8.54, 6.374], [7.099, 0.85, 6.362], [1.597, 6.34, 6.031], [5.445, 0.396, 12.08], [5.472, 4.523, 12.358], [9.609, 8.263, 11.222], [4.735, 9.194, 9.04], [10.084, 1.481, 12.82], [6.748, 2.186, 5.496], [9.98, 6.398, 13.045], [2.865, 2.581, 6.499], [6.34, 3.605, 7.606], [8.898, 7.745, 6.42], [1.711, 3.65, 6.062], [1.023, 4.974, 6.673], [5.766, 0.5, 7.262], [8.544, 4.942, 18.383], [0.938, 6.368, 10.721], [5.43, 6.338, 6.137], [4.28, 2.982, 5.858], [10.229, 2.694, 11.721], [6.027, 9.98, 8.512], [9.657, 0.68, 8.192], [1.712, 0.48, 16.333], [5.428, 6.012, 7.752], [2.886, 7.628, 7.988], [1.308, 4.886, 8.275], [5.78, 3.783, 10.96], [3.922, 7.319, 12.049], [9.919, 5.189, 6.481], [6.52, 0.479, 9.632], [3.275, 1.458, 18.275], [6.574, 5.019, 8.389], [10.076, 2.051, 8.987], [5.82, 3.424, 6.065], [1.719, 3.116, 10.235], [6.708, 0.843, 11.18], [3.513, 1.939, 13.075], [2.803, 8.468, 11.904], [6.456, 7.503, 5.707], [3.405, 1.129, 10.484], [9.939, 4.498, 9.873], [7.07, 8.876, 7.922], [1.423, 8.009, 12.63], [0.187, 7.245, 11.874], [6.545, 4.83, 9.976], [0.372, 1.017, 15.57], [3.85, 0.772, 12.016], [9.363, 9.844, 10.972], [3.097, 2.569, 8.098], [2.08, 8.963, 5.902], [1.762, 10.338, 6.732], [2.645, 7.499, 6.383], [8.332, 1.097, 7.382], [2.472, 10.2, 8.176], [7.482, 9.965, 5.562], [10.321, 6.966, 8.432], [2.49, 8.717, 10.343], [4.007, 6.961, 5.694], [0.397, 5.711, 9.35], [3.19, 9.888, 12.567], [2.395, 1.121, 5.978], [9.46, 10.081, 9.367], [4.373, 3.474, 10.214], [0.201, 0.15, 7.062], [9.241, 6.435, 7.31], [7.943, 5.784, 8.002], [0.091, 3.029, 10.188], [3.154, 8.936, 8.91], [-0.082, 0.163, 11.874], [3.137, 2.56, 9.714], [5.884, 4.93, 5.409], [4.872, 4.868, 22.042], [4.874, 8.368, 22.035], [7.399, 1.375, 22.236], [-0.588, 4.879, 19.954], [7.396, 8.373, 22.233], [3.615, 1.368, 23.619], [4.493, 8.461, 19.972], [8.865, 4.871, 23.631], [2.145, 8.365, 22.226], [3.462, 3.114, 20.241], [0.824, 3.216, 20.408], [-0.375, 1.381, 22.038], [0.509, 4.47, 18.169], [0.782, 6.547, 20.206], [3.617, 4.866, 23.625], [7.326, 3.033, 18.763], [2.056, 3.068, 18.748], [4.905, 3.12, 23.999], [6.005, 6.588, 20.35], [-0.379, 4.868, 22.048], [8.865, 8.371, 23.62], [7.259, 10.114, 18.686], [7.236, 6.613, 18.69], [2.466, 3.114, 24.054], [0.735, 1.446, 18.52], [0.69, 8.564, 18.342], [-0.343, 10.123, 23.982], [6.004, 3.105, 20.419], [1.034, 10.119, 22.515], [-0.377, 8.367, 22.038], [2.149, 1.371, 22.229], [2.466, 10.116, 24.04], [8.47, 1.286, 18.337], [-0.649, 1.305, 19.946], [9.561, 4.289, 16.644], [8.743, 6.604, 20.189], [7.716, 6.626, 24.053], [8.869, 1.372, 23.623], [4.876, 1.378, 22.04], [1.03, 3.118, 22.528], [2.901, 3.151, 15.627], [4.905, 10.119, 23.987], [3.498, 6.663, 19.896], [6.281, 6.621, 22.524], [1.931, 10.256, 18.511], [7.397, 4.872, 22.245], [5.854, 8.384, 18.51], [2.467, 6.621, 24.051], [4.598, 4.837, 19.935], [6.284, 10.123, 22.523], [8.781, 3.104, 20.159], [3.394, 10.155, 20.061], [-0.664, 8.368, 19.878], [8.879, 5.924, 15.748], [3.614, 8.366, 23.614], [1.029, 6.616, 22.527], [7.718, 10.122, 24.051], [4.606, 1.39, 19.912], [-0.344, 6.623, 23.999], [6.281, 3.122, 22.53], [6.703, 9.915, 16.63], [0.757, 10.142, 20.34], [5.97, 10.126, 20.356], [6.199, 6.591, 16.701], [3.344, 8.631, 18.0], [8.721, 10.086, 20.178], [3.376, 4.602, 18.179], [8.634, 1.616, 13.458], [7.718, 3.121, 24.058], [4.905, 6.62, 23.991], [-0.343, 3.118, 24.002], [2.146, 4.867, 22.242], [7.917, 10.327, 11.548], [5.344, 6.384, 13.208], [8.365, 8.322, 18.396], [6.017, 4.717, 18.513], [0.76, 1.468, 13.988], [7.671, 3.398, 16.678], [3.902, 5.596, 14.519], [9.713, 10.43, 15.586], [5.993, 1.447, 18.459], [5.221, 8.428, 16.457], [2.013, 6.719, 18.318], [2.173, 4.266, 14.048], [5.53, 2.293, 15.344], [3.73, 1.247, 15.144], [7.782, 1.281, 15.53], [-0.262, 2.472, 16.064], [5.158, 4.324, 16.331], [-0.162, 7.106, 15.003], [6.724, 2.475, 11.204], [0.894, 5.258, 15.428]]}, "run_times": ["melt and quench of 2 cells with the learned potential PET-MAD, 64 runs (164 atoms): 2,636 to 8,797 s each on 4 vCPUs (AMD EPYC, Intel Xeon).", "r²SCAN relaxation, 127 runs (164 atoms): 116 to 1,249 s each on 16 vCPUs (AMD EPYC, Intel Xeon).", "HSE06 single point, 4 runs (164 atoms): 659 to 1,110 s each on 16 vCPUs (Intel Xeon)."]}